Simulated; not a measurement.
{"formula": "SrZnIn4", "space_group": "Cmcm", "property": "Bader charges", "method": {"name": "r²SCAN, with Bader's analysis of the density", "program": "our DFT code", "known_error": "In our tests on over 100 crystals, our DFT code's and VASP's mean charges of an element differed by 0.01 e in the median, and by about 0.3 e at most, in perchlorates, where our DFT code's match a calculation with all the electrons."}, "notes": ["Sites are numbered by element in the order of the structure's list, and are given only where an element's atoms differ by 0.05 e or more.", "A Bader charge is not an oxidation state: in a salt it's usually smaller, and in an alloy it also counts how the atoms share the space.", "Our own script averages the atoms' charges, and gives any maximum of the density on a bond between two like atoms of a non-metal or metalloid to those atoms.", "Electrons between the atoms, as in an electride, count as an atom's unless the density has a maximum there."], "values": {"mean_charges_e": {"Sr": 1.34, "Zn": -0.31, "In": -0.26}, "charges_of_unlike_sites_e": {"In1": -0.3, "In2": -0.22, "In3": -0.25}, "mean_basin_volumes_Å3": {"Sr": 20.7, "Zn": 19.5, "In": 28.5}}, "structure": {"cell": {"a": 4.594, "b": 17.826, "c": 7.532}, "sites": [["Sr", "4c", 0, 0.3811, 0.25], ["Zn", "4c", 0, 0.7296, 0.25], ["In", "4a", 0, 0, 0], ["In", "4c", 0, 0.5706, 0.25], ["In", "8f", 0, 0.1805, 0.0513]], "relaxed_in": "r²SCAN", "starting_structure": "a calculated one from the Alexandria database"}, "ground_state": {"method": "r²SCAN", "program": "our DFT code", "energy_above_hull_meV_per_atom": 43, "magnetic_order": "none"}, "notes_on_the_results": {"notes": ["The remaining notes are on the crystal's structure and ground state.", "The crystal's relaxation began in space group P2_1/m with 12 atoms in the primitive cell, and ended within 0.03 Å of the higher symmetry of space group Cmcm."]}, "run_times": {"this_property": ["Our DFT code, r²SCAN single point with Bader charges (12 atoms, 330 k-points): 25 s on 16 vCPUs (AMD EPYC)."]}}